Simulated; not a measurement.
{"property": "formation energy and charge levels of a defect in a 2D semiconductor or insulator", "host": "monolayer MoSSe (Janus 2H)", "formula": "MoSSe", "defect": "C on a site of Se", "symbol": "C_Se", "series": ["Atoms on a site of Se, in monolayer MoSSe, with what is put in changing", "Monolayers with C on the site of an anion, with the host changing"], "method": "Plane-wave PAW DFT in our DFT code, on a free-standing monolayer that repeats only in its plane, with no symmetry and no vibrations. r²SCAN+rVV10 made 66 rough relaxations in a cell of 48 sites at one k-point, from different sites, remade bonds, random moves and net spins, and from the lowest neutral shapes among 120 relaxations in the learned potential PET-MAD and in another. r²SCAN+rVV10 relaxed the lowest few at each charge in the main cell of 108 sites at Γ, and HSE06, which has no dispersion here, relaxed the lowest few of those, and each charge's shape at the next. r²SCAN+rVV10 also tried HSE06's lowest. rev-vdW-DF2 relaxed only r²SCAN+rVV10's lowest, or failing that HSE06's. Each of these three functionals has its own lattice, which is held. Forces were brought under 0.025 eV/Å. The charges from −2 to +2 were tried. The screened hybrid is a single point on HSE06's structure. It is r²SCAN with a share of exact exchange that follows the sheet's calculated screening, from 6% at short range to 100% at long range. Spin–orbit coupling is only in the values that name it, which are single points with any moment along the normal. Each listed charge's lowest state in the main cell was tested by our DFT code's search for lower electronic states. A charged cell is corrected to a lone defect by our own form of the dielectric-slab correction (after Komsa and others, Phys. Rev. X 4, 031044), with r²SCAN+rVV10's static polarisabilities and the far atoms' potentials.", "lab_check_and_known_error": "This kind missed its lab check for levels, sites and ionisation energies, and passed it for the type of doping. The levels were measured by tunnelling in Mo and W dichalcogenides on substrates, while these sheets are free, and are themselves uncertain by 0.1 to 0.35 eV. With spin–orbit shifts added, HSE06's one-electron levels missed 21 measured depths by 0.30 eV on average (14% of the gap, against a mark of 10%), mostly by being shallower, and ordered 87% of clearly different pairs rightly. Its charge transition levels missed 12 by 0.29 eV (15%), the screened hybrid's by 0.27 (14%), and both ordered only 55% rightly. HSE06 had the measured type of doping in 24 of 26 cases, and the site, shape or spin in 10 of 14, some of them measured on thicker crystals, and two hosts' ionisation energies missed by 3% on average. Before doubtful measurements were set aside those were 25 of 29, 10 of 15 and, for three hosts, 6%. No formation energy was checked against a measurement. In r²SCAN+rVV10, and mostly in Mo and W dichalcogenides, a cell about twice as large moved formation energies and levels by 0.02 eV on average (under 1% of the mean energy or gap), though a shallow carrier's can move by 0.2. In that functional VASP repeated 49 formation energies to 0.02 eV on average (0.7% of their mean size), and 99 levels to under 0.01 eV (0.3% of the gap). In 59 cases from across this kind, a search with three times the starts found an HSE06 state that was over 0.1 eV lower (4% of a typical gap) at 10 of 195 charges, by up to 0.85 eV, though at none in a Mo or W dichalcogenide.", "definitions": "A defect counts as named while its guests stay near their sites and no other atom leaves its own by most of a bond. Other defects of the same atoms, such as swaps, weren't searched in full. Charge transition levels are thermodynamic, between the lowest shapes and spins found at each charge, and include the weakly screened energy of charging a sheet in vacuum. Of the band gaps, only the screened hybrid's and G₀W₀'s have that energy too, so a level just beyond another method's edge (a negative depth) can be inside a free sheet's gap. The screened hybrid's depths can be a few tenths of an eV too large, as its gap is mostly wider than G₀W₀'s and lacks spin–orbit coupling. A substrate or a dielectric would narrow the gap, and make donors and acceptors shallower. A carrier spreads over the cell if its mean weight on the outer half of the atoms is over 60% of that on all. A charge that is only such a carrier isn't counted, and a method that doesn't hold a charge has no value for its levels. A defect that is positive at mid-gap acts as a donor, and one that is negative as an acceptor, while a neutral one may still be a deep trap. There two charges are given where a level lies within 0.1 eV, and a neutral defect's spread carrier counts as given up. The screening length is 2π times the in-plane polarisability. One-electron levels are Kohn–Sham eigenvalues above that method's valence band, aligned by the far atoms with no charge correction. They're among the ten bands on either side of the last filled one, less those that spread over the cell. Without spin or spin–orbit coupling each holds two electrons. HSE06's solid reservoirs have r²SCAN+rVV10's cells, which are scaled to its own minimum unless they hold layers, chains or molecules. In a limit that is rich in one of the host's elements, the monolayer sets the other's, and no further compound is considered. A method in which the monolayer is unstable against its elements has no such limits. Heights count from the bent sheet, and nearest atoms are in Å from the defect's middle, with z along the normal. Moments are Hirshfeld's. A small v is a vacancy.", "notes": ["At the charge +2, r²SCAN+rVV10 didn't hold a further hole at the defect.", "In HSE06 the level to the charge -2 lies well inside the conduction band, and isn't listed.", "In the screened hybrid the charge +1 is stable over less than 0.15 eV, which is within the method's error."], "host_values": {"vacuum": "Energies count from the mean of the two faces' vacuum levels. In HSE06 that of the S face, at positive z, lies 0.78 eV above the Se face's.", "lattice_constants_Å": {"HSE06": [3.215], "r²SCAN+rVV10": [3.237], "rev-vdW-DF2": [3.236]}, "bonds_in_HSE06_Å": {"Mo–S": [2.4], "Mo–Se": [2.5]}, "band_gap_eV": {"HSE06": 2.1, "screened hybrid": 2.59, "r²SCAN+rVV10": 1.67, "rev-vdW-DF2": 1.61, "r²SCAN+rVV10 with spin–orbit coupling": 1.6, "G₀W₀ from r²SCAN, on HSE06's structure": 2.33}, "valence_band_from_the_vacuum_eV": {"HSE06": -6.07, "screened hybrid": -6.33, "r²SCAN+rVV10": -5.88, "rev-vdW-DF2": -5.86, "r²SCAN+rVV10 with spin–orbit coupling": -5.82}, "static_screening_length_in_r²SCAN+rVV10_Å": 46.3, "formation_energy_eV_per_formula_unit": {"HSE06": -2.58, "r²SCAN+rVV10": -2.38, "rev-vdW-DF2": -2.23}}, "formation_energy_when_neutral_eV": {"from graphite and solid Se (P3_121)": {"HSE06": 3.37, "r²SCAN+rVV10": 3.23, "rev-vdW-DF2": 3.04}}, "charge_with_the_Fermi_level_at_mid_gap": {"HSE06": "0", "screened hybrid": "0", "r²SCAN+rVV10": "0", "rev-vdW-DF2": "0"}, "charges_stable_within_the_gap": {"HSE06": [0, -1], "screened hybrid": [1, 0, -1]}, "charge_transition_levels": [{"transition": "(+1/0)", "from_the_vacuum_eV": {"HSE06": -6.27, "screened hybrid": -6.25}, "above_the_valence_band_eV": {"HSE06": -0.2, "screened hybrid": 0.08}, "below_the_conduction_band_eV": {"HSE06": 2.31, "screened hybrid": 2.51}}, {"transition": "(0/-1)", "from_the_vacuum_eV": {"HSE06": -4.59, "screened hybrid": -4.68, "r²SCAN+rVV10": -4.65, "rev-vdW-DF2": -4.62, "r²SCAN+rVV10 with spin–orbit coupling": -4.64}, "above_the_valence_band_eV": {"HSE06": 1.48, "screened hybrid": 1.65, "r²SCAN+rVV10": 1.23, "rev-vdW-DF2": 1.24, "r²SCAN+rVV10 with spin–orbit coupling": 1.17}, "below_the_conduction_band_eV": {"HSE06": 0.63, "screened hybrid": 0.94, "r²SCAN+rVV10": 0.44, "rev-vdW-DF2": 0.37, "r²SCAN+rVV10 with spin–orbit coupling": 0.43}}], "agreement_of_the_methods": "HSE06, r²SCAN+rVV10 and rev-vdW-DF2 agree on the sign of the formation energy from the elements, and span 0.33 eV, or 10% of the largest. HSE06, screened hybrid, r²SCAN+rVV10 and rev-vdW-DF2 agree on its charge at mid-gap. From the vacuum, the 2 functionals' (+1/0) levels span 0.02 eV, or 1% of HSE06's gap. From the vacuum, the 4 functionals' (0/-1) levels span 0.09 eV, or 4% of HSE06's gap.", "states": [{"charge": 1, "method": "HSE06", "net_spin_μB": 1, "structure": "One C lies 1.18 Å inwards and 0.05 Å sideways from a site of Se, with 3 Mo at 1.99, 2.01 and 2.05 Å and 1 S at 2.06 Å.", "largest_moments_μB": ["Mo 0.27", "Mo 0.19", "Mo 0.15", "Mo 0.14"], "Bader_charges_e": ["C -0.89"], "one_electron_levels_in_the_gap_eV": {"HSE06": ["1.80: up, empty, 76% on Mo, 11% on S, 11% on Se", "1.86: up, empty, 79% on Mo, 10% on S, 9% on Se", "0.36: down, empty, 68% on Mo, 15% on S, 12% on Se, 5% on C"]}, "charge_correction_eV": 0.74, "nearest_atoms": ["C -0.02 -0.02 -0.31", "Mo 0.05 -1.92 0.27", "Mo -1.63 1.02 0.27", "Mo 1.68 0.98 0.27", "S 0.02 0.02 1.75", "Se -3.12 0.03 -1.50", "Se 3.16 0.02 -1.50", "Se -1.54 -2.71 -1.50", "Se 1.59 2.74 -1.50", "Se -1.56 2.75 -1.51", "Se 1.60 -2.72 -1.51", "Mo -3.20 -1.84 0.17", "Mo 3.22 -1.85 0.17", "Mo 0.01 3.72 0.17", "S -3.26 0.02 1.71", "S -1.62 -2.83 1.71"]}, {"charge": 0, "method": "HSE06", "net_spin_μB": 0, "structure": "One C lies 1.07 Å inwards from a site of Se, with 3 Mo at 2.01 Å.", "Bader_charges_e": ["C -0.88"], "one_electron_levels_in_the_gap_eV": {"HSE06": ["2.00: empty, 35% on Mo, 25% on C, 22% on S, 18% on Se"], "r²SCAN+rVV10 with spin–orbit coupling": ["1.10 (×2): empty"]}, "nearest_atoms": ["C 0.00 0.00 -0.44", "Mo 0.00 -1.89 0.25", "Mo 1.64 0.94 0.25", "Mo -1.64 0.94 0.25", "S 0.00 0.00 1.77", "Se -1.57 2.72 -1.51", "Se 1.57 -2.72 -1.51", "Se 3.14 0.00 -1.51", "Se 1.57 2.72 -1.51", "Se -3.14 0.00 -1.51", "Se -1.57 -2.72 -1.51", "Mo 3.21 -1.85 0.16", "Mo 0.00 3.71 0.16", "Mo -3.21 -1.85 0.16"]}, {"charge": -1, "method": "HSE06", "net_spin_μB": 1, "structure": "One C lies 0.75 Å inwards from a site of Se, with 3 Mo at 2.03 Å.", "largest_moments_μB": ["C 0.46", "S 0.06", "Mo 0.06", "Mo 0.06", "Mo 0.06", "Mo 0.06", "Mo 0.06"], "Bader_charges_e": ["C -0.96"], "one_electron_levels_in_the_gap_eV": {"HSE06": ["0.76: up, filled, 42% on Mo, 25% on C, 18% on Se, 15% on S", "1.97: down, empty, 41% on Mo, 22% on C, 19% on Se, 17% on S"], "r²SCAN+rVV10 with spin–orbit coupling": ["0.70: filled", "1.47: empty"]}, "charge_correction_eV": 0.75, "nearest_atoms": ["C 0.00 0.00 -0.77", "Mo 0.00 -1.77 0.22", "Mo -1.54 0.89 0.22", "Mo 1.54 0.89 0.21", "S 0.00 0.00 1.87", "Se -1.56 2.71 -1.53", "Se 1.56 -2.71 -1.53", "Se -3.13 0.00 -1.53", "Se 3.13 0.00 -1.53", "Se 1.57 2.71 -1.53", "Se -1.56 -2.71 -1.53", "Mo 3.22 -1.86 0.14", "Mo 0.00 3.71 0.14", "Mo -3.22 -1.86 0.14"]}], "run_times": ["r²SCAN+rVV10 single point in our DFT code (48 atoms): 18 s on 4 vCPUs (AMD EPYC).", "r²SCAN+rVV10 rough relaxations of the search, up to eight in turn, in our DFT code, 15 runs (48 atoms): 42 to 2,610 s each on 4 vCPUs (AMD EPYC, Intel Xeon).", "relaxations with a learned potential, and not DFT (48 atoms): 13 s on one shared H100.", "relaxations with the learned potential PET-MAD, and not DFT (48 atoms): 67 s on 16 vCPUs (Intel Xeon).", "r²SCAN+rVV10 single point in our DFT code, 5 runs (108 atoms): 32 to 145 s each on 16 vCPUs (AMD EPYC, Intel Xeon).", "r²SCAN+rVV10 relaxation in our DFT code, 10 runs (108 atoms): 69 to 251 s each on 16 vCPUs (AMD EPYC, AMD EPYC 9755, Intel Xeon, Intel Xeon 6975P-C).", "HSE06 single point in our DFT code (108 atoms): 18 s on one H200.", "HSE06 relaxation in our DFT code, 3 runs (108 atoms): 165 to 286 s each on 16 vCPUs (AMD EPYC, Intel Xeon).", "HSE06 relaxation in our DFT code, 4 runs (108 atoms): 13 to 20 s each on one H100.", "HSE06 search for a lower electronic state in our DFT code, 4 runs (108 atoms): 39 to 62 s each on one H100.", "screened hybrid single point in our DFT code (108 atoms): 24 s on one H200.", "screened hybrid single point with a search for a lower electronic state in our DFT code, 4 runs (108 atoms): 41 to 101 s each on one H100.", "rev-vdW-DF2 single point in our DFT code (108 atoms): 30 s on 16 vCPUs (AMD EPYC).", "rev-vdW-DF2 relaxation with a search for a lower electronic state in our DFT code, 4 runs (108 atoms): 53 to 550 s each on 16 vCPUs (AMD EPYC, Intel Xeon).", "r²SCAN+rVV10 search for a lower electronic state in our DFT code, 3 runs (108 atoms): 174 to 638 s each on 16 vCPUs (AMD EPYC).", "r²SCAN+rVV10 spin–orbit single point in our DFT code (108 atoms): 14 s on one H200.", "r²SCAN+rVV10 spin–orbit single point with a search for a lower electronic state in our DFT code, 3 runs (108 atoms): 23 to 39 s each on one H100."]}